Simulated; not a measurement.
{"formula": "Rb3In(IO3)6", "space_group": "P-1", "property": "electronic permittivity and Born charges", "method": {"name": "HSE06 perturbation theory, with the ions held, on the structure from r²SCAN", "program": "dft", "known_error": "In our tests of HSE06 on 19 crystals without moments, the electronic permittivity was typically 2% from the measured one, and at worst 35% too low."}, "notes": ["The indices and the reflectance, at normal incidence, hold well below the gap and above the vibrations, and the polarisability is by Clausius and Mossotti's relation. A single permittivity is a mean over directions, and the single index and the reflectance follow from the mean electronic permittivity. The principal indices are listed lowest first, and the birefringence is their spread.", "Tensors have x along a and y in the plane of a and b, and a Born tensor is that of the atom at its site's listed position, with a row for each direction of the field. An element's sites are numbered in the structure's order.", "The structure's stability wasn't tested in HSE06.", "The values leave out spin–orbit coupling.", "The remaining notes are on the crystal's structure and ground state.", "The gap in r²SCAN is typically 20 to 30% too narrow, by our tests."], "caution": "Some of these results are doubtful; see the notes after them.", "values": {"electronic_permittivity": 3.29, "refractive_index": 1.81, "principal_refractive_indices": [1.77, 1.814, 1.853], "birefringence": 0.083, "reflectance_below_the_gap": 0.083, "electronic_polarisability_Å3_per_formula_unit": 50.6, "electronic_permittivity_tensor": [[3.31, 0.07, 0.1], [0.07, 3.2, -0.04], [0.1, -0.04, 3.34]], "born_charges_e": [{"site": "Rb1", "mean": 1.31, "tensor": [[1.47, 0.21, -0.04], [0.2, 1.32, 0.12], [0.05, -0.03, 1.13]]}, {"site": "Rb2", "mean": 1.34, "tensor": [[1.26, -0.01, -0.09], [-0.01, 1.38, -0.09], [-0.1, 0.04, 1.39]]}, {"site": "In", "mean": 3.88, "tensor": [[3.92, 0.47, 0.24], [0.51, 3.59, -0.04], [-0.32, 0.31, 4.13]]}, {"site": "I1", "mean": 3.69, "tensor": [[3.51, 0.08, -0.84], [0.18, 3.63, -0.28], [-0.69, -0.24, 3.94]]}, {"site": "I2", "mean": 3.92, "tensor": [[4.17, 0.44, 0.83], [0.5, 3.45, -0.3], [1.21, -0.25, 4.15]]}, {"site": "I3", "mean": 3.56, "tensor": [[3.73, -0.02, 0.51], [-0.19, 3.37, 0.51], [0.3, 0.25, 3.6]]}, {"site": "O1", "mean": -1.52, "tensor": [[-2.05, 0.1, -0.46], [-0.26, -0.94, -0.35], [-0.82, -0.16, -1.57]]}, {"site": "O2", "mean": -1.62, "tensor": [[-1.32, 0.23, 0.05], [0.67, -2.74, -0.03], [0.06, -0.08, -0.81]]}, {"site": "O3", "mean": -1.82, "tensor": [[-2.23, -0.08, 0.49], [-0.42, -1.06, 0.5], [1.04, 0.31, -2.18]]}, {"site": "O4", "mean": -1.58, "tensor": [[-2.31, 0.95, -0.01], [0.55, -1.62, -0.04], [-0.02, -0.01, -0.82]]}, {"site": "O5", "mean": -1.5, "tensor": [[-1.07, -0.41, 0.43], [-0.13, -1.73, 0.27], [0.4, 0.69, -1.69]]}, {"site": "O6", "mean": -1.96, "tensor": [[-2.78, 0.1, 0.32], [-0.44, -0.81, -0.06], [-0.5, -0.02, -2.3]]}, {"site": "O7", "mean": -1.58, "tensor": [[-1.12, -0.89, -0.15], [-0.35, -2.38, -0.24], [-0.1, 0.22, -1.26]]}, {"site": "O8", "mean": -1.76, "tensor": [[-1.31, -0.7, -0.65], [-0.34, -1.93, -0.34], [-0.55, -0.82, -2.06]]}, {"site": "O9", "mean": -1.76, "tensor": [[-1.18, -0.14, -0.52], [-0.11, -1.07, 0.42], [-0.1, -0.07, -3.03]]}]}, "structure": {"cell": {"a": 7.091, "b": 7.096, "c": 10.756, "alpha": 88.06, "beta": 71.72, "gamma": 72.76}, "sites": [["Rb", "1a", 0, 0, 0], ["Rb", "2i", 0.1657, 0.0216, 0.6031], ["In", "1e", 0.5, 0.5, 0], ["I", "2i", 0.032, 0.5247, 0.8105], ["I", "2i", 0.4102, 0.4499, 0.3633], ["I", "2i", 0.4413, 0.9627, 0.1901], ["O", "2i", 0.0408, 0.5515, 0.3214], ["O", "2i", 0.0758, 0.2093, 0.1847], ["O", "2i", 0.1686, 0.5401, 0.0504], ["O", "2i", 0.2923, 0.1505, 0.8134], ["O", "2i", 0.3048, 0.8471, 0.3265], ["O", "2i", 0.3389, 0.5668, 0.6151], ["O", "2i", 0.4062, 0.2007, 0.3987], ["O", "2i", 0.4283, 0.8163, 0.0548], ["O", "2i", 0.4732, 0.6026, 0.8157]], "relaxed_in": "r²SCAN", "starting_structure": "a calculated one from the Materials Project"}, "ground_state": {"method": "r²SCAN", "program": "dft", "energy_above_hull_meV_per_atom": 0, "magnetic_order": "none"}, "notes_on_the_results": {"notes": ["Those differ slightly, which adds to the error of any difference between the runs, and can by itself fail a check.", "The field's k-mesh was a little too coarse. So HSE06's response is corrected by two thirds of the change that r²SCAN shows from that mesh to a converged one, since HSE06's electronic permittivity changed by about that share in our tests. Uncorrected, the mean electronic permittivity is 3.25."]}, "run_times": {"this_property": ["HSE06 single point (28 atoms, 8 k-points): 30 s on 16 vCPUs (Intel Xeon).", "HSE06 DFPT permittivity and Born charges with their ground state (28 atoms, 8 k-points): 21 min on 16 vCPUs (Intel Xeon).", "r²SCAN DFPT permittivity and Born charges with their ground state (28 atoms, 8 k-points): 3.4 min on 16 vCPUs (Intel Xeon).", "r²SCAN DFPT permittivity and Born charges with their ground state (28 atoms, 24 k-points, further k-points of its own for the field's response): 59 s on 16 vCPUs (Intel Xeon).", "Together these used 7.0 vCPU-hours."]}}